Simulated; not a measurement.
{"formula": "C16H13Cl2N3S", "space_group": "C2/c", "property": "refractive index and optical absorption", "method": {"name": "r²SCAN+rVV10 by independent particles, moved to HSE06's gap, without excitons, local fields, phonons or spin–orbit coupling", "program": "dft", "known_error": "In our tests on three crystals of molecules or rare-gas atoms the refractive index was 6 to 9% too high, partly because their relaxed cells are denser than the measured ones."}, "notes": ["Local fields, which are strong in a molecule or a molecular ion, would lower the index most along its bonds, and can halve the birefringence.", "The onsets rest on HSE06's gap, which is too narrow in such crystals, and leave out excitons, which lower a real edge and so take back much of that error, or reverse it. In our two tests, that gap lay 0.3 and 0.4 eV above the measured edge of absorption."], "caution": "The crystal's structure or ground state is in some doubt; see the notes after the results.", "structure": {"cell": {"a": 7.624, "b": 17.585, "c": 11.159, "beta": 91.51}, "sites": [["C", "4e", 0, 0.1917, 0.25], ["C", "4e", 0, 0.7924, 0.25], ["C", "8f", 0.0919, 0.0867, 0.8375], ["C", "8f", 0.0943, 0.1648, 0.8381], ["C", "8f", 0.1585, 0.4432, 0.4108], ["C", "8f", 0.1646, 0.4797, 0.8855], ["C", "8f", 0.183, 0.0385, 0.9271], ["C", "8f", 0.2338, 0.4177, 0.5184], ["C", "8f", 0.2436, 0.4309, 0.9679], ["H", "4e", 0, 1.0082, 0.25], ["H", "8f", 0.1194, 0.1581, 0.2455], ["H", "8f", 0.0984, 0.4028, 0.349], ["H", "8f", 0.1115, 0.4568, 0.8022], ["H", "8f", 0.1691, 0.1948, 0.9064], ["H", "8f", 0.2299, 0.3579, 0.542], ["H", "8f", 0.2473, 0.3705, 0.9493], ["N", "4e", 0, 0.9503, 0.25], ["N", "8f", 0.187, 0.0362, 0.4022], ["S", "4e", 0, 0.6959, 0.25], ["Cl", "8f", 0.0175, 0.2482, 0.3822]], "relaxed_in": "r²SCAN+rVV10", "starting_structure": "a measured one from the Crystallography Open Database"}, "values": {"refractive_index_at_long_wavelengths": 1.93, "electronic_permittivity": 3.72, "refractive_index_at_589_nm": 2.06, "refractive_index_at_589_nm_by_polarisation": {"at 29° from a": 1.6, "at 31° from c": 2.11, "along b": 2.4}, "birefringence_at_long_wavelengths": 0.58, "birefringence_at_589_nm": 0.796, "abbe_number": 6.2, "onset_of_direct_absorption_at_1_per_μm_eV": 2.79, "onset_above_band_gap_eV": 0.07, "onset_of_direct_absorption_at_10_per_μm_eV": 3.01, "direct_absorption_at_589_nm_per_μm": 0, "efficiency_of_an_ideal_solar_cell_0.5_μm_thick_by_direct_absorption_percent": 6.6}, "ground_state": {"method": "r²SCAN+rVV10", "program": "dft", "energy_above_hull_meV_per_atom": 286, "magnetic_order": "none"}, "notes_on_the_results": {"notes": ["Every transition is moved up by 0.80 eV, which makes the least direct gap 2.76 eV, as in HSE06. The band gap in HSE06 is 2.72 eV, and without phonons nothing is absorbed between the two.", "The transition across r²SCAN+rVV10's least direct gap, at Γ, is forbidden or nearly so: its Kane energy 2|p|²/m is under 0.01 eV. The first transition at that point whose mean Kane energy is 1 eV or more lies 1.35 eV higher.", "Some polarisation reaches 1 per μm at 2.77 eV, and at 3.21 eV all of them do, a spread of 0.44 eV. The first polarisation lies along b and the last at 4° from a, 90° apart.", "Up to 10 eV, the mean ε₂, smoothed by 0.1 eV, has 6 peaks, of which the lowest in energy and the most prominent are 4.2 at 3.1 eV, 3.2 at 4.3 eV, 3.0 at 5.2 eV and 2.3 at 6.5 eV.", "Sunlight (AM1.5G) offers 3.8 mA/cm² above the band gap of 2.72 eV, of which a film 500 nm thick on a mirror, with no reflection at its front, absorbs 3.0. With only the radiative loss of a perfect absorber with that gap, a film's efficiency would be 6.6%.", "The remaining notes are on the crystal's structure and ground state.", "In our tests on crystals of molecules, so narrow a gap in r²SCAN+rVV10 was typically 25 to 40% narrower than HSE06's, which may itself be too narrow."]}, "run_times": {"this_property": ["HSE06 single point with band energies (70 atoms, 12 k-points, bands at 6 k-points): 55 s on 32 vCPUs (Intel Xeon).", "r²SCAN+rVV10 single point with independent-particle optics (70 atoms, 24 k-points, 12-point k-mesh for the optics, 288 bands, k·p interpolation between the k-points): 93 s on 16 vCPUs (Intel Xeon).", "r²SCAN+rVV10 single point with independent-particle optics (70 atoms, 24 k-points, 1 k-point for the optics, 92 empty bands): 53 s on 16 vCPUs (Intel Xeon).", "Together these used 68 vCPU-minutes."]}}